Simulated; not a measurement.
{"material": "amorphous SiO₂/largely crystalline HfO₂ with an oxide layer of 75% Al and 25% Sc", "family": "dipole layers between amorphous silica and largely crystalline hafnia", "design": {"dopant": "Sc", "codopant": "Al", "share": 75}, "added_cations_1e14_per_cm2": {"Al": 5.44, "Sc": 1.81}, "method": "Learned potentials made this structure. NEP89 quenched the two films, and PET-MAD relaxed them, and then, with every mass set to 25 u, melted the middle of the stack at 5000 K, held it at 3200 K for 4.5 ps, cooled it to 1400 K in 9 ps and then to 100 K, and relaxed it. r²SCAN at 500 eV (PAW, Γ point, dipole correction) then relaxed it for up to 12 steps, towards 0.12 eV/Å. Atoms tagged 0 stayed where the potentials put them, and those tagged 2 moved as one body. The undoped stacks' and crystalline oxides' values were calculated beforehand in the DFT code, with the same PAW files. A threshold shift is the vacuum step of a blank, which is the same stack with a layer of HfO₂, less this stack's.", "check_against_measurements": "This method missed its check: for six elements, differences between mean shifts were 0.32 V off, where 0.25 was allowed and predicting no change gives 0.44. That supports a large change's direction, and not its size. The other quantities are unchecked. Measured with Al alone, in other stacks: +40 mV for each 10¹⁴/cm² (Suarez-Segovia et al., IEEE Electron Device Letters), and +0.12 V for 0.56 nm of its oxide (Zheng et al., IEEE Transactions on Electron Devices, 2022). Measured with Sc alone, in other stacks: −0.05 V for a whole film of its oxide, with fixed charge taken out (Adachi et al., ECS Transactions 11(4), 157, 2007).", "limits": "There is no silicon channel, gate metal or fixed charge, and the layer was put at the interface by hand. The potentials have no explicit long-range electrostatics. PET-MAD's energies favour large dipoles more than r²SCAN's do, so it probably exaggerates differences between layers. The slab's free faces can set its gap. The melt's height is fixed by an assumed volume for each oxide, which the added thickness mostly repeats.", "note": "This is one small glass. Its step scatters from glass to glass by 0.6 to 1.2 V, depending on the layer, so only the mean of many is a prediction. A state's shares are as the DFT code divides it among the atoms, and another division would give other shares.", "zero_of_the_shifts": "The blank only adds HfO₂ to HfO₂, which should shift nothing, yet its vacuum step lies 0.26 ± 0.05 V from that of the stack with no layer, for an unknown cause. So the zero of these shifts is unsure by about that much, and those from the blank were mostly more negative than the measured ones.", "threshold_shift_of_all_cells_V": {"mean": 0.098, "standard_error": 0.076, "cells": 128, "mean_from_the_stack_with_no_layer": 0.363}, "r2SCAN": {"vacuum_step_hafnia_less_silica_eV": -1.044, "slab_gap_eV": 4.363, "highest_filled_state_shares": {"O": 0.95, "Si": 0.0, "Hf": 0.02, "Al": 0.01, "Sc": 0.01}, "lowest_empty_state_shares": {"O": 0.39, "Si": 0.0, "Hf": 0.61, "Al": 0.0, "Sc": 0.0}, "threshold_shift_V": 0.037, "largest_force_left_eV_per_angstrom": 0.088, "dopants": {"Al": {"effective_coordination_number": 3.95, "oxygen_bond_angstrom": 1.778, "share_of_its_oxygens_on_Si": 0.26, "share_of_its_oxygens_on_Hf": 0.74}, "Sc": {"effective_coordination_number": 4.6, "oxygen_bond_angstrom": 2.046, "share_of_its_oxygens_on_Si": 0.44, "share_of_its_oxygens_on_Hf": 0.33}}, "Si_O_Si_bridges": 45, "oxygens_on_one_Si": 6, "O_O_bonds": 0}, "structure_from_the_learned_potentials": {"cell_angstrom": [10.5, 10.5, 28.0], "elements": "O Si O Si O O O O O O Si O Si O O O O Si O Si O O O Si O O Si O O O O Si Si Si O O Si O Si O O O O O O O Si Si Si O Si O Si Si O Si O O O O Si O Si Si O O O O O O Si O O Hf O O Hf Hf Hf Hf O Hf O O Hf O Hf Hf Hf Hf O Hf O O O Hf O O Hf Hf O O O O O O O O O O O Hf Hf O O O O O Hf O Hf Hf O Hf Hf O O O Hf O O O O O O O Hf O O O O O O O O Al O Al O O Al O O O O Al O O Al O Sc Sc Al O", "tags": "01110011101001001010010001100110000011100011000111010000011110111111101121121222211212222111122112211222212212121121222121121112222112111112121111111111111111111111", "positions_angstrom": [[3.092, 1.121, 7.437], [1.147, 9.691, 10.656], [5.202, 5.546, 9.745], [6.603, 9.358, 10.861], [2.183, 6.984, 5.646], [3.866, 6.94, 7.686], [1.753, 2.23, 9.467], [0.847, 8.242, 10.128], [6.115, 1.496, 12.666], [9.058, 6.115, 8.355], [4.85, 0.981, 11.78], [5.565, 9.463, 7.279], [1.804, 0.98, 8.402], [0.3, 5.986, 10.55], [3.583, 2.873, 5.623], [0.832, 9.074, 6.284], [7.666, 5.108, 10.036], [8.568, 6.41, 6.845], [2.082, 10.278, 9.46], [7.041, 9.083, 7.84], [3.903, 4.361, 7.92], [9.864, 3.792, 9.948], [1.005, 6.893, 7.957], [4.42, 4.039, 6.406], [9.868, 6.897, 5.955], [6.382, 8.415, 12.14], [9.135, 0.4, 11.836], [9.535, 0.22, 5.276], [8.294, 2.97, 7.906], [2.168, 0.266, 14.629], [5.372, 10.425, 10.68], [8.001, 0.454, 5.809], [0.483, 0.132, 6.011], [3.167, 1.306, 5.832], [6.786, 10.088, 5.071], [8.024, 4.979, 6.222], [6.633, 5.074, 13.621], [7.447, 3.709, 13.271], [7.203, 2.575, 12.144], [7.524, 7.674, 7.086], [7.779, 2.079, 5.63], [0.487, 0.898, 7.458], [6.854, 8.693, 9.394], [5.012, 4.738, 18.747], [7.997, 10.326, 7.338], [5.934, 3.531, 6.612], [3.774, 6.914, 6.042], [8.736, 4.481, 8.987], [2.309, 2.418, 10.972], [5.872, 5.402, 12.202], [7.532, 3.424, 6.554], [10.197, 4.587, 12.718], [3.947, 5.738, 8.793], [5.308, 9.598, 5.682], [4.627, 8.132, 5.33], [0.841, 7.464, 6.434], [4.285, 0.281, 5.264], [6.385, 3.212, 10.88], [7.947, 10.176, 11.073], [1.819, 9.525, 12.131], [2.355, 0.254, 13.037], [4.343, 5.45, 5.578], [1.239, 6.813, 9.545], [6.239, 4.832, 10.722], [8.67, 1.975, 11.86], [1.692, 1.577, 12.288], [1.687, 3.857, 11.415], [2.699, 6.122, 9.759], [10.386, 0.178, 10.821], [1.712, 0.873, 5.199], [0.184, 4.532, 11.177], [9.378, 10.367, 13.309], [3.746, 3.132, 20.922], [6.329, 8.429, 16.749], [2.209, 2.936, 17.203], [8.947, 8.379, 22.877], [0.872, 8.322, 16.572], [10.244, 3.128, 22.505], [2.332, 8.38, 21.404], [4.996, 3.128, 22.506], [6.467, 10.128, 21.114], [6.277, 1.292, 16.886], [7.97, 1.383, 15.484], [8.996, 6.627, 20.919], [8.932, 10.076, 18.8], [8.946, 1.381, 22.876], [10.243, 6.627, 22.504], [10.245, 10.127, 22.506], [7.581, 1.378, 21.401], [1.285, 4.785, 17.137], [2.71, 8.374, 19.334], [3.759, 2.999, 18.629], [3.092, 3.102, 14.12], [8.996, 10.127, 20.919], [3.698, 8.381, 22.88], [6.351, 4.893, 17.308], [5.387, 7.726, 14.92], [3.697, 4.885, 22.881], [2.331, 4.881, 21.405], [3.567, 6.567, 18.763], [9.998, 2.801, 17.208], [0.888, 4.878, 22.927], [3.697, 1.381, 22.879], [8.947, 4.88, 22.878], [1.218, 6.63, 21.116], [2.851, 8.265, 15.547], [8.997, 3.128, 20.918], [6.14, 8.377, 22.925], [0.038, 2.092, 14.921], [6.469, 3.128, 21.116], [7.584, 9.006, 14.981], [4.995, 10.127, 22.506], [0.865, 1.231, 16.721], [7.828, 8.355, 19.364], [6.139, 1.378, 22.928], [7.467, 6.729, 17.234], [1.218, 3.128, 21.118], [1.218, 10.13, 21.117], [7.582, 4.878, 21.401], [8.05, 1.403, 19.308], [2.33, 1.38, 21.405], [8.9, 6.71, 18.746], [10.106, 8.265, 18.193], [7.581, 8.379, 21.402], [3.666, 10.168, 18.847], [2.522, 4.809, 19.147], [5.067, 8.921, 18.216], [3.746, 10.13, 20.921], [4.994, 6.628, 22.505], [6.467, 6.628, 21.114], [3.747, 6.631, 20.921], [7.704, 4.93, 19.177], [5.057, 10.454, 15.938], [0.889, 8.379, 22.929], [5.038, 1.299, 18.514], [2.636, 1.427, 19.358], [8.853, 3.234, 18.792], [4.892, 6.675, 17.144], [1.916, 6.713, 17.516], [0.889, 1.378, 22.929], [5.616, 4.858, 14.872], [6.139, 4.877, 22.927], [4.897, 3.116, 16.641], [0.056, 0.602, 18.4], [7.419, 10.121, 17.386], [6.746, 8.003, 13.783], [8.418, 4.465, 15.57], [3.954, 6.874, 15.617], [10.266, 10.04, 15.999], [10.325, 7.217, 15.462], [8.808, 10.323, 14.956], [7.295, 3.073, 17.481], [10.166, 5.096, 18.381], [7.591, 6.39, 13.82], [3.959, 0.213, 12.88], [4.08, 3.906, 15.25], [2.434, 10.301, 17.131], [3.158, 5.312, 15.77], [9.034, 2.823, 15.657], [3.896, 2.116, 11.061], [1.203, 3.316, 13.802], [9.548, 5.668, 14.503], [3.396, 9.961, 15.634], [0.643, 4.638, 15.267]]}, "structure_after_r2SCAN": {"cell_angstrom": [10.5, 10.5, 28.0], "elements": "O Si O Si O O O O O O Si O Si O O O O Si O Si O O O Si O O Si O O O O Si Si Si O O Si O Si O O O O O O O Si Si Si O Si O Si Si O Si O O O O Si O Si Si O O O O O O Si O O Hf O O Hf Hf Hf Hf O Hf O O Hf O Hf Hf Hf Hf O Hf O O O Hf O O Hf Hf O O O O O O O O O O O Hf Hf O O O O O Hf O Hf Hf O Hf Hf O O O Hf O O O O O O O Hf O O O O O O O O Al O Al O O Al O O O O Al O O Al O Sc Sc Al O", "tags": "01110011101001001010010001100110000011100011000111010000011110111111101121121222211212222111122112211222212212121121222121121112222112111112121111111111111111111111", "positions_angstrom": [[3.092, 1.121, 7.437], [1.102, 9.706, 10.609], [5.253, 5.594, 9.679], [6.57, 9.348, 10.776], [2.183, 6.984, 5.646], [3.866, 6.94, 7.686], [1.738, 2.267, 9.402], [0.832, 8.262, 10.063], [6.096, 1.433, 12.52], [9.058, 6.115, 8.355], [4.808, 0.932, 11.666], [5.565, 9.463, 7.279], [1.804, 0.98, 8.402], [0.306, 6.018, 10.555], [3.583, 2.873, 5.623], [0.832, 9.074, 6.284], [7.715, 5.06, 10.065], [8.568, 6.41, 6.845], [2.108, 10.305, 9.478], [7.041, 9.083, 7.84], [3.903, 4.361, 7.92], [9.936, 3.805, 9.844], [1.005, 6.893, 7.957], [4.42, 4.039, 6.406], [9.868, 6.897, 5.955], [6.396, 8.409, 12.047], [9.08, 0.422, 11.679], [9.535, 0.22, 5.276], [8.294, 2.97, 7.906], [2.144, 0.32, 14.537], [5.299, 10.359, 10.571], [8.001, 0.454, 5.809], [0.483, 0.132, 6.011], [3.167, 1.306, 5.832], [6.786, 10.088, 5.071], [8.024, 4.979, 6.222], [6.678, 5.053, 13.538], [7.391, 3.648, 13.157], [7.149, 2.547, 12.004], [7.524, 7.674, 7.086], [7.779, 2.079, 5.63], [0.487, 0.898, 7.458], [6.837, 8.617, 9.358], [4.997, 4.758, 18.572], [7.997, 10.326, 7.338], [5.934, 3.531, 6.612], [3.774, 6.914, 6.042], [8.75, 4.475, 8.957], [2.315, 2.439, 10.894], [5.862, 5.384, 12.145], [7.532, 3.424, 6.554], [10.178, 4.522, 12.611], [3.947, 5.738, 8.793], [5.308, 9.598, 5.682], [4.627, 8.132, 5.33], [0.841, 7.464, 6.434], [4.285, 0.281, 5.264], [6.311, 3.204, 10.763], [7.882, 10.232, 10.901], [1.712, 9.528, 12.106], [2.299, 0.272, 12.946], [4.343, 5.45, 5.578], [1.247, 6.822, 9.537], [6.242, 4.83, 10.668], [8.629, 1.995, 11.696], [1.664, 1.584, 12.168], [1.729, 3.89, 11.339], [2.707, 6.125, 9.764], [10.342, 0.194, 10.683], [1.712, 0.873, 5.199], [0.209, 4.531, 11.094], [9.329, 10.36, 13.138], [3.749, 3.137, 20.701], [6.371, 8.411, 16.598], [2.216, 2.941, 16.994], [8.95, 8.384, 22.656], [0.89, 8.354, 16.39], [10.246, 3.132, 22.284], [2.335, 8.385, 21.183], [4.998, 3.133, 22.286], [6.47, 10.133, 20.894], [6.309, 1.292, 16.738], [7.983, 1.388, 15.299], [8.999, 6.632, 20.698], [8.957, 10.076, 18.589], [8.949, 1.386, 22.656], [10.246, 6.632, 22.284], [10.248, 10.132, 22.285], [7.583, 1.383, 21.18], [1.304, 4.8, 16.964], [2.712, 8.388, 19.118], [3.766, 3.001, 18.432], [3.16, 3.116, 13.935], [8.998, 10.132, 20.699], [3.7, 8.386, 22.659], [6.333, 4.896, 17.132], [5.416, 7.71, 14.768], [3.7, 4.889, 22.66], [2.334, 4.886, 21.184], [3.555, 6.582, 18.564], [9.992, 2.789, 16.999], [0.891, 4.883, 22.706], [3.7, 1.386, 22.658], [8.95, 4.884, 22.657], [1.221, 6.635, 20.895], [2.88, 8.29, 15.358], [9.0, 3.133, 20.698], [6.143, 8.382, 22.704], [0.066, 2.105, 14.72], [6.472, 3.132, 20.895], [7.608, 8.989, 14.841], [4.998, 10.132, 22.285], [0.887, 1.247, 16.529], [7.816, 8.352, 19.132], [6.142, 1.382, 22.707], [7.488, 6.702, 17.017], [1.221, 3.133, 20.897], [1.221, 10.135, 20.896], [7.584, 4.883, 21.18], [8.036, 1.403, 19.075], [2.333, 1.384, 21.184], [8.902, 6.71, 18.536], [10.11, 8.262, 17.996], [7.583, 8.383, 21.181], [3.68, 10.183, 18.645], [2.511, 4.812, 18.932], [5.09, 8.967, 18.015], [3.749, 10.134, 20.7], [4.997, 6.632, 22.284], [6.47, 6.632, 20.894], [3.75, 6.636, 20.7], [7.705, 4.938, 18.978], [5.064, 10.513, 15.752], [0.892, 8.383, 22.708], [5.051, 1.317, 18.348], [2.631, 1.439, 19.138], [8.85, 3.235, 18.572], [4.896, 6.712, 16.988], [1.911, 6.729, 17.321], [0.892, 1.382, 22.708], [5.668, 4.866, 14.798], [6.142, 4.882, 22.706], [4.896, 3.126, 16.493], [0.075, 0.609, 18.209], [7.443, 10.122, 17.188], [6.78, 7.976, 13.662], [8.454, 4.457, 15.336], [3.968, 6.894, 15.452], [10.255, 10.058, 15.828], [10.372, 7.258, 15.258], [8.798, 10.323, 14.797], [7.298, 3.099, 17.273], [10.158, 5.095, 18.163], [7.634, 6.376, 13.665], [3.898, 0.184, 12.766], [4.102, 3.916, 15.102], [2.444, 10.293, 16.955], [3.195, 5.323, 15.614], [9.057, 2.818, 15.434], [3.886, 2.092, 10.961], [1.253, 3.354, 13.675], [9.592, 5.693, 14.331], [3.422, 9.982, 15.467], [0.678, 4.67, 15.095]]}, "run_times": ["melt and quench of 2 cells with the learned potential PET-MAD, 64 runs (164 atoms): 2,439 to 7,395 s each on 4 vCPUs (AMD EPYC, Intel Xeon).", "r²SCAN relaxation, 128 runs (164 atoms): 96 to 941 s each on 16 vCPUs (AMD EPYC, Intel Xeon).", "HSE06 single point, 4 runs (164 atoms): 360 to 808 s each on 16 vCPUs (AMD EPYC, Intel Xeon)."]}